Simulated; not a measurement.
{"material": "amorphous Ge₃₁As₂₅Sb₁₃Te₃₁", "nominal_atomic_percent": {"As": 25.0, "Ge": 31.0, "Sb": 13.0, "Te": 31.0}, "how_its_cells_were_made": "A learned potential (a NEP) cooled 6 melts of about 100 atoms (starting temperature 1200 K) at 0.7 K/ps, under 0.3 GPa, and another, PET-MAD, annealed them. VASP, in r²SCAN+rVV10 without spin, then relaxed each glass's atoms and volume at 0 K. The melts were cooled under a load, which was chosen to bring six trial glasses near their measured densities. So fast a quench leaves more disorder than a real glass has, and the composition may really crystallise or unmix.", "cell": "Number 2 of 6. One cell's values scatter about the glass's.", "atoms_in_the_cell": {"As": 25, "Ge": 31, "Sb": 13, "Te": 31}, "structure": {"method": "A learned potential's quench, last relaxed in r²SCAN+rVV10 by our DFT code.", "cubic_cell_side_angstrom": 14.242, "positions_angstrom": {"As": [[7.07, 2.28, 0.99], [4.35, 9.95, 0.06], [4.18, 1.24, 12.57], [6.73, 11.08, 9.51], [6.92, 7.41, 8.22], [8.66, 9.82, 10.74], [4.83, 12.28, 0.68], [7.11, 10.4, 4.95], [3.95, 12.31, 2.96], [9.73, 9.35, 7.26], [9.2, 3.94, 2.54], [10.14, 7.48, 1.71], [6.95, 8.67, 12.16], [5.43, 10.62, 11.56], [0.69, 11.85, 0.85], [10.83, 11.77, 5.6], [7.49, 5.1, 8.8], [8.92, 13.42, 2.61], [8.59, 11.55, 6.7], [7.39, 14.24, 4.3], [14.21, 5.12, 6.83], [7.49, 12.91, 12.66], [4.01, 0.6, 10.25], [1.02, 3.49, 10.43], [9.13, 7.96, 9.2]], "Ge": [[6.6, 0.98, 13.07], [10.09, 7.59, 5.29], [5.14, 3.85, 8.49], [5.87, 1.29, 2.9], [1.62, 6.65, 7.93], [8.64, 10.97, 3.13], [13.97, 4.78, 1.04], [3.16, 12.45, 9.9], [2.25, 3.34, 12.78], [5.81, 12.42, 4.72], [4.66, 5.28, 3.14], [12.31, 6.92, 7.04], [1.44, 9.21, 7.75], [8.1, 6.1, 1.87], [4.53, 11.25, 8.12], [2.03, 11.99, 12.05], [6.39, 6.49, 0.05], [1.84, 5.79, 10.23], [5.69, 7.49, 10.37], [6.42, 1.11, 9.23], [10.81, 13.8, 4.19], [1.66, 11.18, 3.01], [13.47, 3.52, 8.57], [10.64, 6.68, 13.67], [10.66, 9.84, 3.98], [8.05, 4.4, 4.73], [12.64, 0.85, 14.02], [10.37, 10.65, 0.05], [2.91, 2.52, 9.06], [7.62, 13.29, 10.17], [2.02, 4.07, 5.87]], "Sb": [[13.13, 13.78, 2.81], [1.74, 9.84, 13.66], [0.41, 7.19, 11.97], [12.72, 1.08, 7.62], [11.08, 2.02, 5.38], [12.53, 4.89, 12.89], [9.41, 4.51, 7.1], [2.7, 13.66, 14.0], [2.03, 8.59, 3.65], [13.69, 12.23, 11.2], [10.68, 1.41, 9.66], [12.34, 10.58, 1.98], [12.13, 10.52, 7.87]], "Te": [[3.96, 5.69, 6.81], [10.11, 12.81, 9.39], [10.81, 2.77, 13.86], [13.36, 0.78, 11.39], [11.39, 4.56, 9.72], [13.66, 9.02, 5.85], [3.48, 9.56, 5.98], [12.98, 8.11, 9.43], [11.11, 9.01, 12.38], [8.43, 5.65, 12.69], [0.46, 12.55, 4.88], [7.53, 2.55, 11.23], [7.97, 9.86, 0.85], [7.41, 7.01, 4.36], [1.98, 5.88, 14.0], [11.27, 5.55, 3.2], [5.14, 4.05, 0.63], [3.32, 0.61, 3.09], [0.77, 12.51, 8.71], [4.91, 13.54, 6.83], [4.59, 8.68, 2.36], [0.68, 2.25, 0.5], [5.62, 3.23, 4.69], [2.03, 4.51, 3.32], [13.59, 8.13, 1.57], [3.57, 8.98, 10.49], [10.05, 13.09, 13.3], [2.04, 1.62, 6.76], [13.24, 2.26, 3.45], [8.71, 1.76, 7.41], [4.49, 5.13, 10.85]]}}, "density": {"method": "The volume that VASP's r²SCAN+rVV10 gave after the learned potential's quench.", "known_error": "It was about 4% under the measured density in 32 chalcogenide glasses and films.", "g_per_cm3": 5.55}, "thermal_conductivity": {"method": "Calculated by the harmonic theory of Allen and Feldman, in r²SCAN+rVV10 without spin, by our plane-wave PAW DFT code. That relaxed the cell's atoms again at its volume, to 0.003 eV/Å, and found its force constants by perturbation theory, at 300 eV and Γ. They were interpolated to 4×4×4 wavevectors. The long-ranged forces of the Born charges are left out in this cell, where the filled and empty levels at that k-point, which may be a defect's, lie within 0.5 eV, and the levels there are smeared by 0.05 eV. A mode's diffusivity sums its couplings to the others by the heat flux, and we gave that sum's delta function a Gaussian's standard deviation of 0.37 meV, which is four spacings of the lower half of the modes. The modes have Bose–Einstein statistics, and the structure is frozen at every temperature. Anharmonicity, the long free paths of sound waves, any electrons' heat and a film's interfaces are left out.", "known_error": "It usually reads low, and it failed its check on changes. For about 35 chalcogenide glasses and films at room temperature, it gave a median of about 0.75 of the measured value, and 0.6 to 1.15 for eight in ten. Most bulk selenides read about 0.7, as did Ge₂Sb₂Te₅, the best-measured film, while one laboratory's films and two Te-rich glasses mostly read high. It followed the changes among bulk Ge–Ga–Se glasses, but among like tellurides it did worse than assuming none. Other temperatures are unchecked, and many such glasses soften or crystallise below 600 K.", "at_300_k_w_per_m_k": 0.174, "along_x_y_and_z_at_300_k_w_per_m_k": [0.173, 0.168, 0.181], "by_temperature_w_per_m_k": {"100 K": 0.161, "150 K": 0.168, "200 K": 0.172, "250 K": 0.173, "300 K": 0.174, "400 K": 0.175, "500 K": 0.175, "600 K": 0.175}}, "run_times": ["r²SCAN+rVV10 relaxation, perturbation theory and Allen–Feldman sums in our DFT code (100 atoms): 924 s on 16 vCPUs (AMD EPYC)."]}